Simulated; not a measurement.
{"series": "β-Hydride elimination from tBu in In(tBu)Z2, in the gas", "what_changes": "the ligand Z, which stays", "about": "These values are gathered from the members' own records, and the series may have further members that aren't given here. A pair of members is compared in the methods that have both. The methods disagree on it if two put it in opposite orders, each by more than any stated margin, and it's otherwise too close to tell if one is within that margin. Signs are counted likewise. A percentage is null where the mean size is within the margin. Agreement between methods doesn't show that they're right.", "quantities": [{"quantity": "the reaction's enthalpy at 298 K, in kJ/mol", "methods_and_checks": ["Single points, in Gaussian bases, on PBE0-D3(BJ) structures, with shared vibrational and spin–orbit terms. CCSD(T) is in a triple-zeta basis, with MP2's correction to quadruple zeta. A member may never have been made. The check that follows covers only the members that are marked as within it. On 16 measured enthalpies of reductive elimination (of H2, CH4, SiH4 or a halogen, mostly from groups 13 and 14), ωB97M-V is off by a mean of 11 kJ/mol (3.7%), and passes the marks that were set beforehand."], "members": [{"member": "InH2(tBu) (Z = H)", "ωB97M-V": 66.9, "PBE0-D3(BJ)": 76.6, "r²SCAN-D4": 69.4, "ωB97M(2)": 71.7, "CCSD(T)": 72.3}, {"member": "InMe2(tBu) (Z = Me)", "ωB97M-V": 67.5, "PBE0-D3(BJ)": 76.7, "r²SCAN-D4": 69.5, "ωB97M(2)": 72.4, "CCSD(T)": 73.2}, {"member": "In(tBu)3 (Z = tBu, tert-butyl)", "ωB97M-V": 69.5, "PBE0-D3(BJ)": 78.4, "r²SCAN-D4": 70.1, "ωB97M(2)": 74.4, "CCSD(T)": 75.6}, {"member": "In(tBu)Cl2 (Z = Cl)", "ωB97M-V": 85.2, "PBE0-D3(BJ)": 97.5, "r²SCAN-D4": 91.1, "ωB97M(2)": 91.5, "CCSD(T)": 92.5}], "agreement": {"margin": 4.0, "all methods": {"on_each_member's_sign": {"agree": 4, "disagree": 0}, "on_each_pair's_order": {"agree": 3, "disagree": 0, "too_close_to_tell": 3}}, "PBE0-D3(BJ) against ωB97M-V": {"on_each_member's_sign": {"agree": 4, "disagree": 0}, "on_each_pair's_order": {"agree": 3, "disagree": 0, "too_close_to_tell": 3}, "mean_difference": 10.0, "mean_absolute_difference_as_percent_of_the_mean_size": 13.9, "mean_absolute_difference_in_changes_between_members_as_percent_of_their_mean_size": 18.8}, "r²SCAN-D4 against ωB97M-V": {"on_each_member's_sign": {"agree": 4, "disagree": 0}, "on_each_pair's_order": {"agree": 3, "disagree": 0, "too_close_to_tell": 3}, "mean_difference": 2.75, "mean_absolute_difference_as_percent_of_the_mean_size": 3.8, "mean_absolute_difference_in_changes_between_members_as_percent_of_their_mean_size": 28.8}, "ωB97M(2) against ωB97M-V": {"on_each_member's_sign": {"agree": 4, "disagree": 0}, "on_each_pair's_order": {"agree": 3, "disagree": 0, "too_close_to_tell": 3}, "mean_difference": 5.23, "mean_absolute_difference_as_percent_of_the_mean_size": 7.2, "mean_absolute_difference_in_changes_between_members_as_percent_of_their_mean_size": 7.9}, "CCSD(T) against ωB97M-V": {"on_each_member's_sign": {"agree": 4, "disagree": 0}, "on_each_pair's_order": {"agree": 3, "disagree": 0, "too_close_to_tell": 3}, "mean_difference": 6.12, "mean_absolute_difference_as_percent_of_the_mean_size": 8.5, "mean_absolute_difference_in_changes_between_members_as_percent_of_their_mean_size": 10.7}}}, {"quantity": "the saddle point's enthalpy over the separate reactants at 298 K, in kJ/mol", "methods_and_checks": ["Single points, in Gaussian bases, on PBE0-D3(BJ) structures, with shared vibrational and spin–orbit terms. CCSD(T) is in a triple-zeta basis, with MP2's correction to quadruple zeta. A member may never have been made. The check that follows covers only the members that are marked as within it. A check on 9 measured activation energies (of β-hydride elimination from alkyls of B, Al and Ga, and of the decay of SiH4, Si2H6 and GeH4) missed its marks, as only 5 gave a saddle in PBE0. With ωB97M-V added for such saddles, 9 of the same cases give one, and ωB97M-V is off by a mean of 10 kJ/mol (6.3%), and most on Si2H6, whose saddle lies under its products. Its changes between like molecules are 83% off, and too few are clear for a verdict."], "members": [{"member": "InH2(tBu) (Z = H)", "ωB97M-V": 150.1, "PBE0-D3(BJ)": 143.1, "r²SCAN-D4": 131.5, "ωB97M(2)": 151.0, "CCSD(T)": 150.5}, {"member": "InMe2(tBu) (Z = Me)", "ωB97M-V": 154.6, "PBE0-D3(BJ)": 147.6, "r²SCAN-D4": 135.7, "ωB97M(2)": 155.6, "CCSD(T)": 154.5}, {"member": "In(tBu)3 (Z = tBu, tert-butyl)", "ωB97M-V": 150.5, "PBE0-D3(BJ)": 144.3, "r²SCAN-D4": 131.6, "ωB97M(2)": 151.2, "CCSD(T)": 150.1}, {"member": "In(tBu)Cl2 (Z = Cl)", "ωB97M-V": 208.0, "PBE0-D3(BJ)": 206.9, "r²SCAN-D4": 201.3, "ωB97M(2)": 211.0, "CCSD(T)": 212.9}], "agreement": {"margin": 4.0, "all methods": {"on_each_member's_sign": {"agree": 4, "disagree": 0}, "on_each_pair's_order": {"agree": 3, "disagree": 0, "too_close_to_tell": 3}}, "PBE0-D3(BJ) against ωB97M-V": {"on_each_member's_sign": {"agree": 4, "disagree": 0}, "on_each_pair's_order": {"agree": 4, "disagree": 0, "too_close_to_tell": 2}, "mean_difference": -5.32, "mean_absolute_difference_as_percent_of_the_mean_size": 3.2, "mean_absolute_difference_in_changes_between_members_as_percent_of_their_mean_size": 10.4}, "r²SCAN-D4 against ωB97M-V": {"on_each_member's_sign": {"agree": 4, "disagree": 0}, "on_each_pair's_order": {"agree": 5, "disagree": 0, "too_close_to_tell": 1}, "mean_difference": -15.8, "mean_absolute_difference_as_percent_of_the_mean_size": 9.5, "mean_absolute_difference_in_changes_between_members_as_percent_of_their_mean_size": 20.8}, "ωB97M(2) against ωB97M-V": {"on_each_member's_sign": {"agree": 4, "disagree": 0}, "on_each_pair's_order": {"agree": 5, "disagree": 0, "too_close_to_tell": 1}, "mean_difference": 1.4, "mean_absolute_difference_as_percent_of_the_mean_size": 0.8, "mean_absolute_difference_in_changes_between_members_as_percent_of_their_mean_size": 3.9}, "CCSD(T) against ωB97M-V": {"on_each_member's_sign": {"agree": 4, "disagree": 0}, "on_each_pair's_order": {"agree": 4, "disagree": 0, "too_close_to_tell": 2}, "mean_difference": 1.2, "mean_absolute_difference_as_percent_of_the_mean_size": 0.9, "mean_absolute_difference_in_changes_between_members_as_percent_of_their_mean_size": 9.2}}}]}